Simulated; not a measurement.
{"material": "amorphous SiO₂/largely crystalline HfO₂ with an oxide layer of 75% Ti and 25% Ta", "family": "dipole layers between amorphous silica and largely crystalline hafnia", "design": {"dopant": "Ti", "codopant": "Ta", "share": 25}, "added_cations_1e14_per_cm2": {"Ta": 1.81, "Ti": 5.44}, "method": "Learned potentials made this structure. NEP89 quenched the two films, and PET-MAD relaxed them, and then, with every mass set to 25 u, melted the middle of the stack at 5000 K, held it at 3200 K for 4.5 ps, cooled it to 1400 K in 9 ps and then to 100 K, and relaxed it. r²SCAN at 500 eV (PAW, Γ point, dipole correction) then relaxed it for up to 12 steps, towards 0.12 eV/Å. Atoms tagged 0 stayed where the potentials put them, and those tagged 2 moved as one body. The undoped stacks' and crystalline oxides' values were calculated beforehand in the DFT code, with the same PAW files. A threshold shift is the vacuum step of a blank, which is the same stack with a layer of HfO₂, less this stack's.", "check_against_measurements": "This method missed its check: for six elements, differences between mean shifts were 0.32 V off, where 0.25 was allowed and predicting no change gives 0.44. That supports a large change's direction, and not its size. The other quantities are unchecked. Measured with Ti alone, in other stacks: about +0.25 V for 1 nm of its oxide (Maeng et al., Applied Physics Letters 96, 082905, 2010).", "limits": "There is no silicon channel, gate metal or fixed charge, and the layer was put at the interface by hand. The potentials have no explicit long-range electrostatics. PET-MAD's energies favour large dipoles more than r²SCAN's do, so it probably exaggerates differences between layers. The slab's free faces can set its gap. The melt's height is fixed by an assumed volume for each oxide, which the added thickness mostly repeats.", "note": "This is one small glass. Its step scatters from glass to glass by 0.6 to 1.2 V, depending on the layer, so only the mean of many is a prediction. A state's shares are as the DFT code divides it among the atoms, and another division would give other shares.", "zero_of_the_shifts": "The blank only adds HfO₂ to HfO₂, which should shift nothing, yet its vacuum step lies 0.26 ± 0.05 V from that of the stack with no layer, for an unknown cause. So the zero of these shifts is unsure by about that much, and those from the blank were mostly more negative than the measured ones.", "threshold_shift_of_all_cells_V": {"mean": -0.002, "standard_error": 0.066, "cells": 128, "mean_from_the_stack_with_no_layer": 0.263}, "r2SCAN": {"vacuum_step_hafnia_less_silica_eV": -1.528, "slab_gap_eV": 3.398, "highest_filled_state_shares": {"O": 0.95, "Si": 0.0, "Hf": 0.04, "Ti": 0.0, "Ta": 0.0}, "lowest_empty_state_shares": {"O": 0.26, "Si": 0.0, "Hf": 0.06, "Ti": 0.57, "Ta": 0.11}, "threshold_shift_V": -0.147, "largest_force_left_eV_per_angstrom": 0.154, "dopants": {"Ta": {"effective_coordination_number": 6.38, "oxygen_bond_angstrom": 2.031, "share_of_its_oxygens_on_Si": 0.08, "share_of_its_oxygens_on_Hf": 0.92}, "Ti": {"effective_coordination_number": 4.23, "oxygen_bond_angstrom": 1.859, "share_of_its_oxygens_on_Si": 0.28, "share_of_its_oxygens_on_Hf": 0.68}}, "Si_O_Si_bridges": 43, "oxygens_on_one_Si": 10, "O_O_bonds": 0}, "structure_from_the_learned_potentials": {"cell_angstrom": [10.5, 10.5, 29.0], "elements": "O O O Si O O O Si Si Si O O O O Si O O O O O O O O O O Si Si O O O Si Si O Si O O Si O O O Si Si Si O Si O O Si O O O O O O O O Si O Si O O Si Si O Si O Si Si O Si O O O Hf O O Hf O O Hf O O O Hf O O Hf Hf Hf O O Hf Hf O O O Hf Hf O O O O O O O Hf O Hf Hf Hf O O O O O O O Hf O O Hf O O Hf O Hf O O O Hf Hf O Hf O O O O O O O O Hf Hf O O O O O O O Ti O Ti Ta Ti O Ta O O O O O O O Ti O Ti Ti O", "tags": "1001110110101101100000101001101011100010000010100111001000101100001101112212211111121222211122112122221221111212122211112211211111112121122221211111111111111111111111111", "positions_angstrom": [[7.875, 3.211, 11.547], [8.244, 7.063, 5.105], [1.873, 1.411, 6.924], [3.693, 2.071, 13.724], [9.836, 6.134, 11.514], [2.005, 6.09, 10.091], [1.326, 9.439, 7.194], [7.092, 9.754, 11.349], [10.232, 2.808, 9.525], [7.905, 9.722, 8.401], [6.81, 5.48, 11.946], [9.821, 8.393, 6.383], [7.7, 8.312, 11.77], [2.676, 2.556, 12.573], [4.308, 3.884, 6.314], [1.15, 10.366, 11.969], [5.827, 3.422, 10.038], [9.495, 9.501, 8.73], [7.973, 9.884, 5.19], [5.726, 4.216, 5.59], [7.394, 2.097, 5.458], [3.8, 10.243, 7.419], [9.771, 1.805, 13.058], [7.485, 3.846, 7.507], [7.395, 5.409, 9.577], [7.238, 3.66, 5.894], [0.405, 1.994, 6.674], [1.114, 3.041, 10.339], [4.864, 9.617, 16.354], [1.698, 5.361, 7.66], [4.564, 9.582, 13.024], [2.68, 9.256, 8.041], [3.471, 3.925, 10.495], [2.011, 9.174, 11.3], [9.481, 1.684, 10.382], [7.784, 0.582, 7.52], [1.443, 4.853, 6.13], [3.001, 4.612, 5.619], [5.204, 2.606, 13.497], [8.394, 4.509, 5.115], [8.338, 4.94, 8.365], [3.43, 1.327, 7.314], [1.965, 6.646, 8.6], [0.536, 7.417, 8.656], [6.393, 2.658, 14.607], [4.382, 4.26, 7.918], [9.523, 4.23, 9.268], [0.031, 8.687, 7.786], [7.431, 8.528, 7.362], [2.344, 9.451, 9.69], [3.372, 8.977, 12.155], [4.085, 2.604, 19.733], [0.649, 3.451, 6.037], [0.347, 5.81, 5.326], [7.022, 9.801, 9.724], [4.195, 2.248, 6.226], [9.213, 5.822, 5.642], [9.158, 5.789, 7.268], [6.948, 4.332, 10.797], [9.852, 1.128, 5.794], [1.571, 4.937, 12.183], [2.182, 3.627, 11.411], [8.248, 0.815, 5.966], [3.086, 7.684, 7.981], [8.273, 8.459, 5.947], [10.147, 2.132, 8.069], [0.969, 6.25, 11.374], [4.379, 3.363, 9.295], [3.798, 1.894, 8.786], [8.744, 1.851, 11.801], [1.206, 7.813, 11.702], [5.618, 10.064, 11.921], [9.082, 1.092, 21.619], [5.158, 9.929, 22.32], [3.739, 7.341, 17.639], [3.885, 2.786, 23.517], [5.358, 6.249, 22.007], [6.816, 9.488, 20.415], [9.445, 7.962, 21.201], [2.52, 4.111, 19.719], [9.405, 8.183, 17.678], [1.756, 6.251, 20.292], [6.843, 0.801, 17.862], [2.778, 7.812, 23.264], [9.13, 9.851, 19.518], [0.99, 4.462, 21.824], [5.252, 2.716, 21.977], [7.712, 1.049, 23.155], [0.32, 6.458, 21.807], [0.978, 10.13, 19.912], [4.04, 4.301, 17.809], [7.636, 0.788, 19.792], [2.538, 4.465, 23.126], [3.339, 9.767, 23.712], [8.905, 3.921, 21.292], [7.129, 6.888, 20.989], [10.42, 2.66, 22.084], [10.293, 2.455, 17.351], [5.957, 8.198, 22.809], [6.806, 6.037, 23.504], [3.744, 4.369, 21.481], [6.272, 4.435, 21.6], [8.506, 3.1, 16.78], [8.672, 9.57, 23.117], [1.084, 8.407, 22.354], [9.271, 7.924, 15.428], [0.72, 3.572, 15.856], [2.721, 0.953, 19.341], [8.384, 3.999, 19.314], [7.933, 7.671, 22.678], [2.557, 8.72, 15.61], [9.081, 2.719, 23.637], [1.901, 2.874, 17.988], [1.407, 2.795, 23.689], [1.508, 6.221, 23.568], [1.062, 0.803, 22.149], [7.108, 1.218, 14.873], [7.945, 8.021, 19.459], [6.537, 7.696, 18.138], [1.245, 7.954, 18.341], [10.169, 9.899, 21.556], [3.812, 7.839, 21.606], [9.124, 6.184, 19.38], [5.35, 2.638, 18.074], [6.096, 0.106, 23.895], [5.332, 6.107, 18.01], [6.783, 4.656, 18.114], [1.457, 0.693, 14.808], [4.602, 6.302, 19.871], [3.079, 7.741, 19.574], [7.458, 4.747, 16.019], [1.591, 0.229, 17.588], [7.844, 4.363, 23.002], [10.188, 4.307, 18.391], [6.375, 0.988, 21.59], [5.847, 3.159, 16.088], [8.961, 5.923, 16.601], [6.606, 2.802, 23.485], [9.236, 6.095, 23.014], [3.762, 0.99, 21.641], [3.963, 6.077, 23.526], [3.015, 0.123, 16.05], [2.637, 1.186, 23.288], [9.237, 2.111, 19.171], [5.274, 8.533, 14.029], [6.0, 6.322, 16.002], [3.985, 1.212, 17.617], [7.419, 3.843, 14.266], [7.561, 9.112, 15.861], [1.548, 2.513, 20.402], [0.296, 0.308, 13.542], [9.919, 9.365, 14.28], [7.8, 0.434, 16.362], [2.438, 3.983, 16.365], [2.346, 7.116, 16.347], [0.511, 7.031, 15.999], [10.388, 6.255, 17.875], [2.915, 5.59, 15.436], [7.924, 0.476, 11.961], [3.56, 9.659, 19.604], [6.728, 2.635, 19.649], [3.936, 0.406, 13.895], [8.41, 6.758, 14.066], [3.251, 2.519, 15.246], [5.828, 8.316, 15.776], [9.558, 0.464, 16.928], [8.207, 6.638, 12.265], [0.221, 9.6, 18.31], [1.727, 5.488, 17.695]]}, "structure_after_r2SCAN": {"cell_angstrom": [10.5, 10.5, 29.0], "elements": "O O O Si O O O Si Si Si O O O O Si O O O O O O O O O O Si Si O O O Si Si O Si O O Si O O O Si Si Si O Si O O Si O O O O O O O O Si O Si O O Si Si O Si O Si Si O Si O O O Hf O O Hf O O Hf O O O Hf O O Hf Hf Hf O O Hf Hf O O O Hf Hf O O O O O O O Hf O Hf Hf Hf O O O O O O O Hf O O Hf O O Hf O Hf O O O Hf Hf O Hf O O O O O O O O Hf Hf O O O O O O O Ti O Ti Ta Ti O Ta O O O O O O O Ti O Ti Ti O", "tags": "1001110110101101100000101001101011100010000010100111001000101100001101112212211111121222211122112122221221111212122211112211211111112121122221211111111111111111111111111", "positions_angstrom": [[7.763, 3.364, 11.525], [8.244, 7.063, 5.105], [1.873, 1.411, 6.924], [3.726, 2.412, 13.556], [9.715, 6.307, 11.507], [1.956, 6.169, 10.115], [1.326, 9.439, 7.194], [6.983, 9.863, 11.332], [10.145, 2.81, 9.509], [7.905, 9.722, 8.401], [6.672, 5.663, 11.853], [9.821, 8.393, 6.383], [7.593, 8.446, 11.843], [2.659, 2.709, 12.414], [4.308, 3.884, 6.314], [0.945, 10.489, 11.787], [5.712, 3.506, 10.084], [9.495, 9.501, 8.73], [7.973, 9.884, 5.19], [5.726, 4.216, 5.59], [7.394, 2.097, 5.458], [3.8, 10.243, 7.419], [9.656, 2.016, 12.936], [7.485, 3.846, 7.507], [7.348, 5.457, 9.517], [7.238, 3.66, 5.894], [0.405, 1.994, 6.674], [1.004, 2.998, 10.346], [4.687, 10.172, 16.177], [1.698, 5.361, 7.66], [4.449, 9.853, 12.967], [2.68, 9.256, 8.041], [3.307, 4.044, 10.337], [1.894, 9.297, 11.26], [9.257, 1.746, 10.3], [7.784, 0.582, 7.52], [1.443, 4.853, 6.13], [3.001, 4.612, 5.619], [5.2, 3.02, 13.29], [8.394, 4.509, 5.115], [8.338, 4.94, 8.365], [3.43, 1.327, 7.314], [1.965, 6.646, 8.6], [0.536, 7.417, 8.656], [6.421, 3.118, 14.371], [4.382, 4.26, 7.918], [9.51, 4.268, 9.279], [0.031, 8.687, 7.786], [7.431, 8.528, 7.362], [2.315, 9.485, 9.669], [3.195, 9.253, 12.204], [3.925, 3.123, 19.448], [0.649, 3.451, 6.037], [0.347, 5.81, 5.326], [7.014, 9.817, 9.713], [4.195, 2.248, 6.226], [9.213, 5.822, 5.642], [9.158, 5.789, 7.268], [6.838, 4.463, 10.757], [9.852, 1.128, 5.794], [1.398, 4.999, 12.117], [2.06, 3.739, 11.306], [8.248, 0.815, 5.966], [3.086, 7.684, 7.981], [8.273, 8.459, 5.947], [10.147, 2.132, 8.069], [0.861, 6.362, 11.351], [4.31, 3.386, 9.282], [3.798, 1.894, 8.786], [8.579, 1.977, 11.735], [1.159, 7.907, 11.707], [5.473, 10.186, 11.778], [8.538, 1.618, 21.222], [4.615, 10.454, 21.923], [3.611, 7.898, 17.197], [3.341, 3.312, 23.121], [4.814, 6.775, 21.61], [6.586, 10.016, 20.051], [8.926, 8.514, 20.866], [1.856, 4.692, 19.396], [9.267, 8.665, 17.488], [1.144, 6.875, 19.744], [6.658, 1.314, 17.477], [2.234, 8.337, 22.867], [8.84, 10.404, 19.14], [0.446, 4.988, 21.428], [4.708, 3.242, 21.58], [7.168, 1.575, 22.758], [-0.223, 6.984, 21.41], [0.73, 10.462, 19.636], [3.958, 4.757, 17.281], [7.334, 1.327, 19.429], [1.994, 4.991, 22.73], [2.795, 10.292, 23.316], [8.402, 4.447, 20.937], [6.645, 7.408, 20.571], [9.876, 3.186, 21.687], [10.216, 2.936, 17.176], [5.413, 8.723, 22.412], [6.263, 6.562, 23.108], [3.2, 4.895, 21.085], [5.728, 4.96, 21.203], [8.477, 3.83, 16.794], [8.128, 10.096, 22.721], [0.54, 8.932, 21.958], [9.071, 8.255, 15.323], [0.583, 3.986, 15.614], [2.553, 1.558, 19.092], [8.222, 4.536, 18.879], [7.389, 8.196, 22.282], [2.38, 9.233, 15.253], [8.537, 3.245, 23.24], [1.79, 3.385, 17.728], [0.863, 3.321, 23.292], [0.964, 6.746, 23.171], [0.518, 1.329, 21.752], [7.099, 1.656, 14.593], [7.63, 8.51, 19.12], [6.237, 8.207, 17.762], [1.168, 8.556, 17.829], [9.625, 10.425, 21.159], [3.268, 8.365, 21.209], [8.938, 6.675, 19.219], [5.163, 3.128, 17.745], [5.552, 0.632, 23.498], [5.048, 6.496, 17.707], [6.6, 5.254, 17.848], [1.348, 1.12, 14.561], [4.154, 6.827, 19.492], [2.797, 8.358, 19.138], [7.365, 5.343, 15.745], [1.367, 0.843, 17.346], [7.3, 4.888, 22.606], [10.298, 4.832, 18.425], [5.831, 1.513, 21.194], [5.874, 3.627, 15.827], [8.845, 6.385, 16.623], [6.062, 3.327, 23.088], [8.693, 6.621, 22.618], [3.218, 1.515, 21.244], [3.419, 6.603, 23.129], [2.858, 0.619, 15.843], [2.093, 1.711, 22.891], [9.113, 2.616, 18.967], [5.132, 8.837, 13.999], [5.8, 6.715, 15.752], [3.802, 1.712, 17.376], [7.492, 4.263, 14.071], [7.387, 9.492, 15.672], [1.217, 2.976, 20.094], [0.193, 0.547, 13.376], [9.784, 9.661, 14.188], [7.663, 0.796, 16.068], [2.315, 4.48, 16.029], [2.177, 7.631, 15.952], [0.334, 7.405, 15.782], [10.373, 6.808, 17.794], [2.682, 6.056, 15.043], [7.77, 0.607, 11.965], [3.421, 10.207, 19.284], [6.566, 3.183, 19.246], [3.942, 0.77, 13.765], [8.202, 6.883, 14.12], [3.199, 2.933, 15.023], [5.605, 8.763, 15.801], [9.394, 1.022, 16.658], [8.079, 6.758, 12.277], [0.013, 10.162, 18.023], [1.676, 5.978, 17.395]]}, "run_times": ["melt and quench of 2 cells with the learned potential PET-MAD, 64 runs (169 atoms): 2,321 to 8,262 s each on 4 vCPUs (AMD EPYC, Intel Xeon).", "r²SCAN relaxation, 128 runs (169 atoms): 108 to 1,834 s each on 16 vCPUs (AMD EPYC, Intel Xeon).", "HSE06 single point, 4 runs (169 atoms): 456 to 996 s each on 16 vCPUs (AMD EPYC, Intel Xeon)."]}